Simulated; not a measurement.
{"formula": "Na3Sr3AlP4", "space_group": "P6_3mc", "property": "orbital make-up of the electronic states", "method": {"name": "r²SCAN+rVV10, with Löwdin's projections of the states", "program": "our DFT code", "known_error": "In our tests on 61 crystals, our DFT code and VASP agreed within 0.05 eV on a centre and 1 point on a share nine times in ten, but another choice of orbitals often changes a share by 10 to 60% of itself, and typically moves a centre by 0.1 eV, or by 0.3 for an early metal's d and 0.7 for a metal's p."}, "notes": ["Our DFT code projects the states on free atoms' orbitals, made orthogonal by Löwdin's method, and our own script averages over energy, so counts and shares are approximate.", "A shell's centre is the mean energy of the middle 80% of its filled states, over all its element's atoms, and its marks are the means around their 10% and 90% points. Its count includes its share of the bonds, so a formally empty shell has one too.", "Energies are from the valence-band top, and states are counted down to −17 eV. A shell may have gaps between its marks, so its centre is a mean and needn't be a level. Weight in a distant band can pull a mark far out, and the centre too.", "The shares of the highest filled and the lowest empty state are means over any states that are degenerate with them. Those within 0.3 eV can differ, since a flatter band nearby can outweigh that state.", "The empty d shell of Sr is projected on for the shares, and not for the counts.", "The d shell of Sr is wide enough to take in part of the neighbours' states, so its weight in the filled states can be too high.", "The remaining notes are on the crystal's structure and ground state.", "The gap in r²SCAN+rVV10 is typically 20 to 30% too narrow, by our tests."], "caution": "Some of these results are doubtful; see the notes after them.", "values": {"filled_shells": {"Al 3p": {"electrons_per_atom": 2.0, "centre_eV": null, "lower_mark_eV": null, "upper_mark_eV": -1.7}, "P 3p": {"electrons_per_atom": 4.7, "centre_eV": -1.33, "lower_mark_eV": -3.0, "upper_mark_eV": -0.4}}, "shares_within_0.3_eV_of_the_valence_band_top_percent": {"P 3p": 89, "Sr 4d": 7, "the rest": 4}, "shares_within_0.3_eV_of_the_conduction_band_bottom_percent": {"Sr 4d": 25, "P 3p": 7, "Al 3p": 4, "the rest": 64}, "shares_of_the_highest_filled_state_percent": {"P 3p": 92, "Sr 4d": 4, "the rest": 4}, "shares_of_the_lowest_empty_state_percent": {"Sr 4d": 20, "Al 3p": 4, "P 3p": 3, "the rest": 73}}, "structure": {"cell": {"a": 9.349, "c": 7.361}, "sites": [["Na", "6c", 0.1335, 0.8665, 0], ["Sr", "6c", 0.4757, 0.5243, 0.3325], ["Al", "2b", "1/3", "2/3", 0.7105], ["P", "2b", "1/3", "2/3", 0.0441], ["P", "6c", 0.1913, 0.8087, 0.6144]], "relaxed_in": "r²SCAN+rVV10", "starting_structure": "a calculated one from the Materials Project"}, "ground_state": {"method": "r²SCAN+rVV10", "program": "our DFT code", "energy_above_hull_meV_per_atom": 0, "magnetic_order": "none"}, "notes_on_the_results": {"notes": ["Part of Al 3p lies far down, among the s bands, which pull its lower mark down to −8.9 eV, and can pull its centre too, which comes out at −4.69 eV, so neither is given as a value.", "The rest of the states lies in shells that aren't named, such as most elements' outer s, or in no orbital, as between the atoms. At the conduction-band bottom it is so large that the named shells are a poor description. Most metals' empty p shells aren't projected on, so their neighbours' counts and shares take in part of that weight."]}, "run_times": {"this_property": ["Our DFT code, r²SCAN+rVV10 single point with density of states, 2 runs (22 atoms, 36 k-points, 392-point k-mesh for the density of states): 72 s each on 16 vCPUs (Intel Xeon).", "Of these, the runs added for the analysis of the shells (methods run: r²SCAN+rVV10) used 19 vCPU-minutes.", "Of these, the runs added for the analysis of the band edges (methods run: r²SCAN+rVV10) used 19 vCPU-minutes.", "A calculation may also rest on runs that weren't added for it."]}}